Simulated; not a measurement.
{"formula": "ZrIr6Al5", "space_group": "Cmmm", "property": "electric field gradients and quadrupole couplings", "method": {"name": "r²SCAN", "program": "dft", "known_error": "These runs use's own PAW data, which differ from the ground state's."}, "notes": ["The gradients are for atoms at rest. Vzz is the tensor's principal value of largest size. A coupling is the size of eQVzz/h, for the isotope's tabulated quadrupole moment Q (Stone, IAEA, INDC(NDS)-0833, 2021). A site's number counts its element's sites in the structure's order.", "Spin–orbit coupling is left out, which can move the gradients at and beside Ir. In our tests it moved some heavy elements' by next to nothing, and Bi's in Bi₂Se₃ by over half."], "caution": "Some of these results are doubtful; see the notes after them.", "values": {"sites": {"Zr": {"Vzz_1e21_V_per_m2": -0.91, "asymmetry": 0.37, "isotope": "91Zr", "quadrupole_coupling_size_MHz": 3.88, "highest_NQR_line_MHz": 1.13}, "Ir1": {"Vzz_1e21_V_per_m2": 8.23, "asymmetry": 0.03, "Vzz_axis": "along c", "isotope": "191Ir", "quadrupole_coupling_size_MHz": 162, "highest_NQR_line_MHz": 81.2}, "Ir2": {"Vzz_1e21_V_per_m2": 14.3, "asymmetry": 0.06, "Vzz_axis": "at 45° to its shortest bond (to Al)", "isotope": "191Ir", "quadrupole_coupling_size_MHz": 283, "highest_NQR_line_MHz": 141}, "Al1": {"Vzz_1e21_V_per_m2": -1.03, "asymmetry": 0.85, "isotope": "27Al", "quadrupole_coupling_size_MHz": 3.66, "highest_NQR_line_MHz": 0.992}, "Al2": {"Vzz_1e21_V_per_m2": 0.1, "asymmetry": 0.26, "isotope": "27Al", "quadrupole_coupling_size_MHz": 0.369, "highest_NQR_line_MHz": 0.109}, "Al3": {"Vzz_1e21_V_per_m2": 0.33, "asymmetry": 0.32, "isotope": "27Al", "quadrupole_coupling_size_MHz": 1.18, "highest_NQR_line_MHz": 0.346}}}, "structure": {"cell": {"a": 4.182, "b": 12.563, "c": 6.519}, "sites": [["Zr", "2a", 0, 0, 0], ["Ir", "4l", 0, 0.5, 0.266], ["Ir", "8n", 0, 0.1696, 0.259], ["Al", "2d", 0, 0, 0.5], ["Al", "4i", 0, 0.3289, 0], ["Al", "4j", 0, 0.3342, 0.5]], "relaxed_in": "r²SCAN", "starting_structure": "a calculated one from the Alexandria database"}, "ground_state": {"method": "r²SCAN", "program": "dft", "energy_above_hull_meV_per_atom": 51, "magnetic_order": "none"}, "notes_on_the_results": {"notes": ["By Löwdin's projections in the DFT code, Ir1's d orbitals hold 8.14 electrons, and dxy + dx²−y² − (dxz + dyz)/2 − dz² is −0.08, with z along the axis of Vzz; Ir2's d orbitals hold 8.17 electrons, and dxy + dx²−y² − (dxz + dyz)/2 − dz² is −0.07, with z along the axis of Vzz. These counts move charge from anions to cations, so they compare only between sites with like neighbours, and to about 0.03 electron. A positive imbalance makes Vzz more positive, but uneven p orbitals, which aren't counted, often outweigh it.", "The gradient at Ir1 and Ir2 is less sure than the known error says.", "At Zr, Al1, Al2 and Al3, a coarser mesh of k-points may change the gradient by up to a quarter, or by 0.04 × 10²¹ V/m² where it is small.", "Where the asymmetry is near 1, Vzz's sign and axis say little."]}, "run_times": {"this_property": ["r²SCAN single point with electric field gradients (12 atoms, 1,050 k-points): 79 s on 4 vCPUs (Intel Xeon).", "r²SCAN single point with electric field gradients on a coarser k-mesh as a check (12 atoms, 480 k-points): 41 s on 4 vCPUs (Intel Xeon).", "r²SCAN single point (12 atoms, 480 k-points): 32 s on 4 vCPUs (AMD EPYC).", "Together these used 10 vCPU-minutes."]}}